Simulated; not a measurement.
{"formula": "TiGa6", "space_group": "P6_3/mmc", "property": "electric field gradients and quadrupole couplings", "method": {"name": "r²SCAN", "program": "dft", "known_error": "In our tests on 74 crystals, 83 quadrupole couplings of various elements lay typically 10% from the measured ones, and within 25% four times in five, though small ones can be far off."}, "notes": ["The gradients are for atoms at rest. Vzz is the tensor's principal value of largest size. A coupling is the size of eQVzz/h, for the isotope's tabulated quadrupole moment Q (Stone, IAEA, INDC(NDS)-0833, 2021). A site's number counts its element's sites in the structure's order."], "caution": "Some of these results are doubtful; see the notes after them.", "structure": {"cell": {"a": 5.547, "c": 8.906}, "sites": [["Ti", "2c", "1/3", "2/3", 0.25], ["Ga", "6g", 0.5, 0, 0], ["Ga", "6h", 0.8427, 0.6854, 0.25]], "relaxed_in": "r²SCAN", "starting_structure": "a calculated one, made by putting other elements into a structure from the Materials Project or the Crystallography Open Database and relaxing it with the learned potential PET-OMat"}, "values": {"sites": {"Ti": {"Vzz_1e21_V_per_m2": -1.41, "asymmetry": 0.0, "isotope": "49Ti", "quadrupole_coupling_size_MHz": 8.45, "highest_NQR_line_MHz": 1.81}, "Ga1": {"Vzz_1e21_V_per_m2": -7.04, "asymmetry": 0.33, "Vzz_axis": "towards a neighbouring Ti", "isotope": "69Ga", "quadrupole_coupling_size_MHz": 29.1, "highest_NQR_line_MHz": 14.8}, "Ga2": {"Vzz_1e21_V_per_m2": -6.3, "asymmetry": 0.16, "Vzz_axis": "at right angles to c (towards a neighbouring Ti)", "isotope": "69Ga", "quadrupole_coupling_size_MHz": 26.0, "highest_NQR_line_MHz": 13.1}}}, "ground_state": {"method": "r²SCAN", "program": "dft", "energy_above_hull_meV_per_atom": 0, "magnetic_order": "none"}, "notes_on_the_results": {"notes": ["By Löwdin's projections, Ga1's p orbital along the axis of Vzz holds 0.79 electrons, and the two across it 0.64 each on average; Ga2's p orbital along the axis of Vzz holds 0.78 electrons, and the two across it 0.63 each on average. These counts move charge from anions to cations, so they compare only between sites with like neighbours, and to about 0.03 electron. In our tests an imbalance of under 0.2 electron followed the gradient poorly.", "At Ti, a coarser mesh of k-points may change the gradient by up to a quarter, or by 0.04 × 10²¹ V/m² where it is small."]}, "run_times": {"this_property": ["r²SCAN single point with electric field gradients (14 atoms, 1,008 k-points): 10 s on 16 vCPUs (AMD EPYC).", "r²SCAN single point with electric field gradients (14 atoms, 486 k-points): 24 s on 4 vCPUs (AMD EPYC).", "r²SCAN single point (14 atoms, 486 k-points): 35 s on 4 vCPUs (AMD EPYC).", "Together these used 6.6 vCPU-minutes."]}}